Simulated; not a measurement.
{"formula": "Ba3V2O8", "space_group": "R-3m", "property": "surface energy and band edges", "of": {"face": "(0 0 0 1)", "termination": "Ba, with 3 O at 0.58 Å beneath it as cut"}, "method": {"name": "r²SCAN on a slab, with HSE06 for the band edges that are marked so", "program": "dft", "known_error": "In our tests on ten faces, ionisation energies were on average 0.4 eV off in HSE06 and 0.8 in r²SCAN, and up to 1.1 and 1.7 too low (MgO), and seven faces' affinities 0.3 and 0.4 eV off on average, and up to 0.9 and 1.2; the surface energy is untested."}, "notes": ["The cut breaks 20.7 Ba–O (2.82 Å) bonds per nm², for the two new faces together.", "The slab is bare and stoichiometric. A learned potential (PET-OMat) chose its cut and starting positions, from which r²SCAN relaxed it, with its middle held. A reconstruction may have been missed.", "The remaining notes are on the crystal's structure and ground state.", "In our tests on thirteen oxides of pentavalent V, the gap in r²SCAN was from 13% narrower than the measured one to 30% wider, and more often wider."], "structure": {"cell": {"a": 5.79, "c": 21.345}, "sites": [["Ba", "3a", 0, 0, 0], ["Ba", "6c", 0, 0, 0.2051], ["V", "6c", 0, 0, 0.4072], ["O", "6c", 0, 0, 0.3277], ["O", "18h", 0.161, 0.839, 0.5657]], "relaxed_in": "r²SCAN", "starting_structure": "a measured one from the Crystallography Open Database", "slab": {"atoms": 39, "thickness_A": 21.3, "surface_cell": {"a": 5.79, "b": 5.79, "gamma": 120.0}}}, "values": {"surface_energy_J_per_m2": 0.56, "ionisation_energy_eV": 4.74, "electron_affinity_eV": 0.55, "ionisation_energy_hse06_eV": 5.43, "electron_affinity_hse06_eV": 0.05, "tensile_surface_stress_averaged_over_directions_N_per_m": 0.7, "outer_atoms_move_out_from_slab_middle_A": {"Ba": -0.15}}, "ground_state": {"method": "r²SCAN", "program": "dft", "energy_above_hull_meV_per_atom": 0, "magnetic_order": "none"}, "run_times": {"this_property": ["The learned potential PET-OMat, first guess at the structure, which DFT may not use (13 atoms): 12 s on 4 vCPUs (Intel Xeon).", "The learned potential PET-OMat, screening and relaxations of candidate slabs, 3 runs (at most 128 atoms): from 2.5 min (1 face) to 8.9 min (14 faces) on 16 vCPUs (Intel Xeon), summing to 15 min.", "r²SCAN relaxation in a fixed cell (26 atoms, 9 k-points, cell with vacuum, 3 steps): 56 s on 4 vCPUs (Intel Xeon).", "r²SCAN relaxation in a fixed cell, 5 runs (cell with vacuum): from 21 s (39 atoms, 9 k-points, 3 steps) to 11 min (130 atoms, 6 k-points, 6 steps) on 16 vCPUs, summing to 35 min.", "r²SCAN single point, 6 runs: from 4 s (13 atoms, 4×4×4 k-mesh) to 29 s (39 atoms, 16 k-points, cell with vacuum) on 4 vCPUs (AMD EPYC), summing to 87 s.", "r²SCAN single point, 6 runs (cell with vacuum): from 13 s (39 atoms, 6 k-points) to 2.3 min (65 atoms, 12 k-points) on 16 vCPUs (AMD EPYC), summing to 8.2 min.", "r²SCAN single point with band energies, 3 runs (cell with vacuum): from 30 s (39 atoms, 16 k-points, bands at 12 k-points) to 16 min (130 atoms, 6 k-points, bands at 17 k-points) on 16 vCPUs (AMD EPYC), summing to 21 min.", "r²SCAN single point with band energies, 2 runs (13 atoms, bands at 1 k-point): 8 s (25 k-points) and 8 s (36 k-points) on 4 vCPUs (AMD EPYC).", "HSE06 single point with band energies (13 atoms, 25 k-points, bands at 3 k-points): 45 s on 16 vCPUs (AMD EPYC).", "HSE06 single point, 2 runs (cell with vacuum): 54 s (26 atoms, 9 k-points) and 5.9 min (39 atoms, 6 k-points) on 16 vCPUs (AMD EPYC).", "HSE06 single point (78 atoms, 4 k-points, cell with vacuum): 20 min on 32 vCPUs (AMD EPYC).", "Together these used 34 vCPU-hours.", "These runs were for 3 cuts of its faces together."]}}